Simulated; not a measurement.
{"material": "amorphous SiO₂/largely crystalline HfO₂ with an oxide layer of 50% Lu and 50% Nd", "family": "dipole layers between amorphous silica and largely crystalline hafnia", "design": {"dopant": "Lu", "codopant": "Nd", "share": 50}, "added_cations_1e14_per_cm2": {"Lu": 3.63, "Nd": 3.63}, "method": "Learned potentials made this structure. NEP89 quenched the two films, and PET-MAD relaxed them, and then, with every mass set to 25 u, melted the middle of the stack at 5000 K, held it at 3200 K for 4.5 ps, cooled it to 1400 K in 9 ps and then to 100 K, and relaxed it. r²SCAN in our DFT code at 500 eV (PAW, Γ point, dipole correction) then relaxed it for up to 12 steps, towards 0.12 eV/Å. Atoms tagged 0 stayed where the potentials put them, and those tagged 2 moved as one body. The undoped stacks' and crystalline oxides' values were calculated beforehand in our DFT code, with the same PAW files. A threshold shift is the vacuum step of a blank, which is the same stack with a layer of HfO₂, less this stack's. The learned potential is poor for open 4f shells, so it melted La in place of Nd, and only the DFT relaxation tells the two apart. There Nd is trivalent, with its 4f electrons held in the core, so their levels are left out of the gap.", "check_against_measurements": "This method missed its check: for six elements, differences between mean shifts were 0.32 V off, where 0.25 was allowed and predicting no change gives 0.44. That supports a large change's direction, and not its size. The other quantities are unchecked. No measured shift was compared for Lu. No measured shift was compared for Nd.", "limits": "There is no silicon channel, gate metal or fixed charge, and the layer was put at the interface by hand. The potentials have no explicit long-range electrostatics. PET-MAD's energies favour large dipoles more than r²SCAN's do, so it probably exaggerates differences between layers. The slab's free faces can set its gap. The melt's height is fixed by an assumed volume for each oxide, which the added thickness mostly repeats.", "note": "This is one small glass. Its step scatters from glass to glass by 0.6 to 1.2 V, depending on the layer, so only the mean of many is a prediction. A state's shares are as our DFT code divides it among the atoms, and another division would give other shares.", "caution": "Some of these results are doubtful; see the notes after them.", "zero_of_the_shifts": "The blank only adds HfO₂ to HfO₂, which should shift nothing, yet its vacuum step lies 0.26 ± 0.05 V from that of the stack with no layer, for an unknown cause. So the zero of these shifts is unsure by about that much, and those from the blank were mostly more negative than the measured ones.", "threshold_shift_of_all_cells_V": {"mean": -0.295, "standard_error": 0.064, "cells": 128, "mean_from_the_stack_with_no_layer": -0.03}, "r2SCAN": {"vacuum_step_hafnia_less_silica_eV": -0.609, "slab_gap_eV": 3.92, "highest_filled_state_shares": {"Si": 0.0, "O": 0.94, "Hf": 0.04, "Nd": 0.02, "Lu": 0.0}, "lowest_empty_state_shares": {"Si": 0.23, "O": 0.67, "Hf": 0.0, "Nd": 0.02, "Lu": 0.08}, "threshold_shift_V": -1.175, "largest_force_left_eV_per_angstrom": 0.271, "dopants": {"Lu": {"effective_coordination_number": 5.27, "oxygen_bond_angstrom": 2.223, "share_of_its_oxygens_on_Si": 0.8, "share_of_its_oxygens_on_Hf": 0.15}, "Nd": {"effective_coordination_number": 5.34, "oxygen_bond_angstrom": 2.364, "share_of_its_oxygens_on_Si": 0.44, "share_of_its_oxygens_on_Hf": 0.67}}, "Si_O_Si_bridges": 39, "oxygens_on_one_Si": 18, "O_O_bonds": 0}, "structure_from_the_learned_potentials": {"cell_angstrom": [10.5, 10.5, 29.0], "elements": "Si Si Si O O Si O Si O O O O O Si O Si O Si O O O Si O O Si O O O O O Si Si Si O Si Si O Si O O O O Si O Si O O O O O Si Si O O O Si Si O O O Si O O Si O O O O O O O O O O Hf O Hf Hf Hf O O Hf O O O O O O Hf Hf O Hf Hf O O Hf Hf O O Hf Hf Hf O O O Hf O Hf O Hf Hf O O O O O Hf O O Hf O O O O O O O O O O Hf O O O O O Hf O O Hf O O O Hf Nd Lu O O O O Lu O Lu O O O Nd O Nd O Nd Lu O O", "tags": "01111111100001010101110111110010001100111110011111000000000100001001011121112222112112211221212212122121211122121112112211112121121122212122222111111111111111111111", "positions_angstrom": [[6.223, 4.49, 6.426], [5.731, 4.372, 9.425], [8.071, 2.754, 10.461], [0.864, 5.996, 13.307], [0.227, 9.243, 13.604], [2.624, 5.247, 9.882], [1.207, 4.701, 9.245], [1.765, 9.633, 13.534], [7.986, 1.144, 16.144], [4.187, 0.811, 5.775], [7.568, 8.087, 5.877], [6.368, 3.982, 7.954], [7.666, 4.291, 5.678], [6.426, 10.089, 12.384], [9.73, 7.758, 7.358], [3.48, 10.385, 11.375], [4.166, 2.169, 7.969], [6.077, 4.58, 14.583], [9.373, 4.705, 7.612], [7.882, 6.576, 12.319], [2.341, 10.396, 14.869], [2.765, 6.951, 16.683], [4.89, 8.663, 6.23], [2.847, 8.405, 13.376], [7.994, 2.248, 13.404], [6.84, 5.812, 15.204], [6.176, 5.704, 10.317], [8.097, 1.238, 9.92], [3.679, 10.112, 8.069], [10.27, 10.38, 7.086], [7.36, 10.412, 9.36], [9.988, 9.17, 8.1], [6.169, 7.696, 6.686], [6.127, 0.39, 8.251], [6.361, 6.207, 12.016], [10.229, 6.009, 16.212], [9.416, 6.224, 5.328], [9.2, 7.764, 5.823], [9.373, 3.476, 9.794], [2.692, 5.081, 11.441], [10.393, 4.44, 15.778], [0.65, 7.807, 11.044], [1.703, 8.205, 9.955], [8.571, 9.499, 8.777], [10.389, 3.931, 8.625], [6.672, 9.715, 10.736], [7.272, 0.922, 12.767], [6.502, 3.21, 10.282], [2.696, 6.893, 9.416], [5.595, 5.125, 13.051], [9.216, 4.729, 5.982], [3.746, 9.859, 6.449], [6.428, 7.874, 8.309], [5.076, 3.48, 5.82], [2.205, 9.547, 5.908], [0.645, 10.102, 5.752], [0.906, 2.618, 6.083], [0.977, 9.071, 8.72], [0.717, 1.18, 5.28], [4.103, 4.694, 9.254], [3.995, 2.358, 6.349], [5.842, 6.102, 6.388], [2.51, 2.918, 5.957], [4.596, 0.791, 8.732], [4.116, 0.914, 10.265], [0.59, 2.769, 7.703], [10.373, 3.712, 5.406], [3.127, 9.03, 10.481], [10.183, 8.895, 5.057], [4.766, 10.336, 12.404], [5.249, 7.385, 11.841], [1.142, 6.807, 16.485], [9.766, 4.652, 22.121], [9.455, 6.871, 15.079], [8.062, 4.651, 18.438], [7.784, 3.287, 19.886], [1.017, 0.518, 22.414], [6.266, 8.426, 23.51], [2.762, 3.179, 23.513], [6.266, 9.9, 22.121], [9.858, 3.488, 18.41], [9.633, 2.075, 19.804], [6.265, 1.927, 21.928], [1.018, 1.261, 20.193], [4.846, 1.077, 15.492], [4.514, 1.883, 23.886], [1.015, 1.888, 23.886], [8.065, 6.122, 20.161], [6.157, 1.954, 19.815], [9.765, 3.181, 23.513], [2.767, 9.902, 22.127], [9.91, 7.196, 19.698], [6.262, 3.178, 23.512], [8.856, 8.802, 19.804], [1.015, 7.136, 23.886], [9.768, 8.43, 23.515], [4.656, 9.654, 18.074], [2.766, 1.93, 21.927], [5.672, 3.021, 18.094], [4.515, 0.516, 22.412], [4.513, 5.764, 22.406], [8.109, 9.987, 18.423], [6.268, 7.176, 21.924], [4.444, 5.914, 20.292], [8.011, 1.883, 23.884], [6.314, 2.144, 16.351], [2.839, 3.265, 18.243], [2.913, 1.803, 19.669], [8.016, 7.133, 23.88], [1.014, 5.769, 22.41], [6.153, 7.122, 19.776], [1.011, 4.33, 23.939], [4.473, 3.199, 20.252], [2.503, 3.906, 14.109], [4.559, 0.631, 20.257], [4.514, 4.324, 23.934], [9.541, 2.467, 16.473], [1.04, 5.999, 20.316], [9.771, 1.932, 21.929], [2.766, 8.428, 23.513], [6.609, 8.514, 18.453], [9.109, 9.066, 16.987], [6.25, 0.608, 18.145], [7.966, 0.787, 20.244], [8.014, 4.325, 23.935], [9.432, 6.167, 17.745], [9.768, 9.902, 22.126], [4.359, 8.363, 19.623], [3.117, 6.101, 18.073], [6.264, 4.65, 22.121], [2.628, 7.244, 19.778], [5.366, 8.997, 16.322], [4.517, 7.131, 23.879], [2.764, 7.179, 21.926], [9.776, 7.182, 21.927], [3.083, 0.507, 18.078], [8.014, 5.764, 22.408], [1.069, 8.339, 19.207], [2.762, 4.652, 22.124], [8.015, 0.514, 22.413], [4.517, 9.573, 23.938], [8.014, 9.574, 23.938], [1.018, 9.578, 23.943], [4.398, 4.487, 18.725], [2.93, 2.465, 15.875], [3.004, 6.068, 13.393], [6.877, 3.11, 14.223], [6.184, 5.647, 18.39], [7.807, 3.663, 16.76], [6.553, 9.116, 13.648], [4.945, 7.611, 9.802], [8.451, 3.016, 12.019], [4.412, 9.625, 14.623], [0.817, 1.629, 16.256], [2.968, 8.498, 17.184], [3.584, 6.532, 15.4], [0.9, 9.889, 17.052], [9.62, 0.918, 18.182], [7.402, 7.918, 15.724], [5.05, 3.864, 15.615], [0.528, 3.832, 13.308], [9.932, 7.402, 12.897], [2.171, 0.219, 12.246], [9.354, 2.294, 14.259]]}, "structure_after_r2SCAN": {"cell_angstrom": [10.5, 10.5, 29.0], "elements": "Si Si Si O O Si O Si O O O O O Si O Si O Si O O O Si O O Si O O O O O Si Si Si O Si Si O Si O O O O Si O Si O O O O O Si Si O O O Si Si O O O Si O O Si O O O O O O O O O O Hf O Hf Hf Hf O O Hf O O O O O O Hf Hf O Hf Hf O O Hf Hf O O Hf Hf Hf O O O Hf O Hf O Hf Hf O O O O O Hf O O Hf O O O O O O O O O O Hf O O O O O Hf O O Hf O O O Hf Nd Lu O O O O Lu O Lu O O O Nd O Nd O Nd Lu O O", "tags": "01111111100001010101110111110010001100111110011111000000000100001001011121112222112112211221212212122121211122121112112211112121121122212122222111111111111111111111", "positions_angstrom": [[6.223, 4.49, 6.426], [5.643, 4.31, 9.362], [7.999, 2.726, 10.372], [0.706, 5.506, 12.836], [0.072, 9.016, 13.308], [2.68, 5.28, 9.638], [1.2, 4.685, 9.248], [1.614, 9.383, 13.266], [7.971, 0.822, 16.134], [4.187, 0.811, 5.775], [7.568, 8.087, 5.877], [6.368, 3.982, 7.954], [7.666, 4.291, 5.678], [6.299, 9.941, 12.284], [9.73, 7.758, 7.358], [3.414, 10.262, 11.282], [4.166, 2.169, 7.969], [5.956, 4.444, 14.478], [9.373, 4.705, 7.612], [7.823, 6.392, 12.193], [2.256, 10.1, 14.595], [2.847, 6.826, 16.232], [4.89, 8.663, 6.23], [2.61, 8.104, 13.084], [7.796, 2.126, 13.218], [6.802, 5.627, 15.065], [6.05, 5.623, 10.263], [8.068, 1.193, 9.899], [3.679, 10.112, 8.069], [10.27, 10.38, 7.086], [7.327, 10.372, 9.333], [9.988, 9.17, 8.1], [6.169, 7.696, 6.686], [6.127, 0.39, 8.251], [6.282, 6.08, 11.948], [10.278, 5.781, 15.843], [9.416, 6.224, 5.328], [9.2, 7.764, 5.823], [9.333, 3.438, 9.747], [3.057, 5.304, 11.155], [10.382, 4.199, 15.456], [0.672, 7.552, 10.815], [1.732, 8.093, 9.806], [8.571, 9.499, 8.777], [10.389, 3.931, 8.625], [6.554, 9.627, 10.629], [7.06, 0.838, 12.57], [6.408, 3.131, 10.212], [2.701, 6.883, 9.091], [5.52, 4.969, 12.93], [9.216, 4.729, 5.982], [3.746, 9.859, 6.449], [6.428, 7.874, 8.309], [5.076, 3.48, 5.82], [2.205, 9.547, 5.908], [0.645, 10.102, 5.752], [0.906, 2.618, 6.083], [0.977, 9.071, 8.72], [0.717, 1.18, 5.28], [4.063, 4.622, 8.954], [3.995, 2.358, 6.349], [5.842, 6.102, 6.388], [2.51, 2.918, 5.957], [4.596, 0.791, 8.732], [4.085, 0.861, 10.264], [0.59, 2.769, 7.703], [10.373, 3.712, 5.406], [3.127, 8.912, 10.368], [10.183, 8.895, 5.057], [4.632, 10.089, 12.366], [5.28, 7.342, 11.819], [1.273, 6.492, 15.914], [9.771, 4.492, 21.716], [9.499, 6.618, 14.709], [8.035, 4.46, 18.034], [7.831, 3.149, 19.548], [1.022, 0.357, 22.009], [6.271, 8.265, 23.106], [2.767, 3.018, 23.108], [6.271, 9.739, 21.716], [9.873, 3.31, 18.062], [9.665, 1.892, 19.446], [6.27, 1.766, 21.523], [1.048, 1.111, 19.844], [4.822, 0.741, 15.345], [4.519, 1.722, 23.481], [1.021, 1.727, 23.481], [8.079, 6.018, 19.733], [6.183, 1.822, 19.461], [9.77, 3.02, 23.108], [2.772, 9.742, 21.722], [9.927, 7.047, 19.26], [6.268, 3.017, 23.107], [9.186, 8.787, 19.237], [1.021, 6.975, 23.481], [9.774, 8.269, 23.11], [4.694, 9.528, 17.732], [2.771, 1.769, 21.522], [5.873, 2.954, 17.789], [4.52, 0.355, 22.007], [4.518, 5.603, 22.001], [8.157, 9.9, 17.909], [6.274, 7.015, 21.519], [4.423, 5.709, 19.861], [8.017, 1.722, 23.479], [6.292, 1.87, 16.112], [2.915, 3.044, 17.748], [2.926, 1.639, 19.265], [8.022, 6.972, 23.474], [1.02, 5.608, 22.005], [6.136, 6.954, 19.39], [1.017, 4.169, 23.534], [4.464, 3.046, 19.794], [2.507, 3.615, 13.809], [4.553, 0.469, 19.86], [4.519, 4.163, 23.529], [9.554, 2.204, 16.246], [1.043, 5.826, 19.92], [9.777, 1.771, 21.524], [2.771, 8.267, 23.108], [6.688, 8.517, 18.366], [9.144, 8.877, 16.519], [6.178, 0.503, 17.822], [7.996, 0.629, 19.804], [8.019, 4.164, 23.53], [9.504, 5.961, 17.348], [9.773, 9.742, 21.721], [4.313, 8.171, 19.175], [3.192, 5.97, 17.594], [6.27, 4.489, 21.716], [2.652, 6.985, 19.381], [5.556, 8.714, 16.129], [4.522, 6.97, 23.474], [2.769, 7.018, 21.521], [9.781, 7.021, 21.522], [3.005, 0.308, 17.709], [8.019, 5.604, 22.003], [1.181, 8.036, 18.579], [2.768, 4.491, 21.719], [8.02, 0.353, 22.008], [4.523, 9.412, 23.533], [8.019, 9.414, 23.533], [1.023, 9.417, 23.538], [4.443, 4.316, 18.219], [2.967, 2.138, 15.529], [2.803, 5.722, 13.174], [6.67, 2.926, 14.071], [6.21, 5.539, 17.972], [7.855, 3.425, 16.371], [6.59, 8.95, 13.485], [4.95, 7.592, 9.793], [8.339, 2.982, 11.936], [4.233, 8.996, 14.508], [0.788, 1.492, 15.633], [3.02, 8.419, 16.557], [3.782, 6.561, 14.962], [0.929, 9.7, 16.668], [9.849, 0.723, 17.82], [7.512, 7.756, 15.253], [4.916, 3.748, 15.528], [0.375, 3.398, 13.337], [9.908, 7.082, 12.564], [2.028, 0.036, 12.044], [9.113, 1.993, 14.098]]}, "notes_on_the_results": {"known_limit": "Where our DFT code holds a lanthanide's 4f shell in the core, it uses pslibrary's PAW files with an added f projector. That projector was set by agreement with VASP, so a repeat in VASP isn't wholly independent. "}, "run_times": ["melt and quench of 2 cells with the learned potential PET-MAD, 64 runs (164 atoms): 2,451 to 6,297 s each on 4 vCPUs (AMD EPYC, Intel Xeon).", "r²SCAN relaxation in our DFT code, 128 runs (164 atoms): 128 to 1,250 s each on 16 vCPUs (AMD EPYC, Intel Xeon).", "HSE06 single point in our DFT code, 4 runs (164 atoms): 422 to 1,020 s each on 16 vCPUs (AMD EPYC, Intel Xeon)."]}